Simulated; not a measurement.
{"formula": "Ba3Bi2CdO9", "space_group": "P-3m1", "property": "band gap", "method": {"name": "HSE06, without phonons or spin–orbit coupling, but for the values that name the coupling", "program": "dft", "known_error": "In our tests HSE06 closed several narrow gaps, of up to 0.3 eV, and an optical one of 0.75 eV. A zero can also be false where the real crystal has a lower symmetry."}, "notes": ["The calculation keeps the crystal's symmetry, so it could miss a gap that needs orbitals or charges to order, or atoms to pair."], "caution": "The crystal's structure or ground state is in some doubt; see the notes after the results.", "values": {"band_gap_eV": 0.0, "band_gap_with_spin_orbit_eV": 0.0}, "structure": {"cell": {"a": 6.045, "c": 7.436}, "sites": [["Ba", "1a", 0, 0, 0], ["Ba", "2d", "1/3", "2/3", 0.3427], ["Bi", "2d", "1/3", "2/3", 0.8299], ["Cd", "1b", 0, 0, 0.5], ["O", "3e", 0.5, 0, 0], ["O", "6i", 0.1706, 0.8294, 0.6774]], "relaxed_in": "r²SCAN", "starting_structure": "a calculated one from the Alexandria database"}, "ground_state": {"method": "r²SCAN", "program": "dft", "energy_above_hull_meV_per_atom": 5, "band_gap_eV": 0.0, "band_gap_with_spin_orbit_eV": 0.0, "magnetic_order": "none"}, "notes_on_the_results": {"notes": ["The valence and conduction bands overlap, by at least 0.22 eV.", "When HSE06 is made self-consistent with spin–orbit coupling, any gap is still under 0.05 eV.", "The remaining notes are on the crystal's structure and ground state.", "The ground state's bands, in r²SCAN, touch or overlap only slightly, and that functional can close a real gap."]}, "run_times": {"this_property": ["HSE06 single point with band energies (15 atoms, 100 k-points, bands at 5 k-points): 53 s on 16 vCPUs (Intel Xeon).", "HSE06+SOC single point (15 atoms, 100 k-points): 5.1 min on 16 vCPUs (Intel Xeon).", "Together these used 96 vCPU-minutes."]}}